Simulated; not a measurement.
{"what": "Modifying a surface, as before an etch: H replaced by Br, on Ge(110), with one H on each top Ge atom", "coverage": "3 exchanges in the cell, which is 2.2 per nm², or 1/2 for each (1×1) cell of the unreconstructed face", "series": "The coverage changes, through 1, 3, 6, 9 and 12 in the cell.", "method": "Plane-wave PAW DFT in our DFT code, with a smooth cutoff centred on 570 eV, a Γ-centred 3×3 mesh, a dipole correction, and Gaussian smearing of 0.02 eV, extrapolated to zero. Slabs and gases were relaxed in r²SCAN+rVV10. RPBE, rev-vdW-DF2 and HSE06 are single points on the r²SCAN+rVV10 structures and lattice, and of those only rev-vdW-DF2 has dispersion. The cell keeps the untreated lattice, so a modified layer can be strained. Energies have no zero-point, thermal or spin–orbit terms, and none is a barrier. Each slab's energy had a search for lower electronic states, spin-polarised ones included (a lighter one in HSE06). Each gas is the lowest of a few shapes, in each functional's own lowest spin, which needn't be the measured ground state.", "starting_surface": "Ge₆₀H₂₄, over 135.8 Å². The slab was cut from the bulk crystal, with 5 atomic layers and an H-capped back. The lowest layer and its H are held.", "search": "Basin hopping with short anneals, on the learned potentials PET-MAD-XS and PET-MAD-S (1.6), which have no spin, tried 7,076 structures, with the added atoms on the surface, in its bonds and beneath it. The lowest structures on like materials and with other added elements were also tried here, first on a learned potential. The surface's own atoms could move, but none was added or lost beyond the exchange, which fixes only the net composition. A structure didn't count if a molecule had come off (but for a hydride that hydrogen bonds hold), if two like added atoms had bonded, if one lay among the held atoms, or if it stood over 6 Å above the starting top. DFT calculated 16 of them and relaxed 9, with PET-MAD-S choosing the optimiser's steps. The lowest in this cell needn't be the real surface's form, nor one that it can reach.", "known_errors": "This kind's check against measurements passed for structures, and missed for energies and levels. In r²SCAN+rVV10, 25 bond lengths of adatoms on metals, Si and Ge were off by a mean 1.3% (0.03 Å), and the commonest site was right in all 30 layers, though for I on Ni(100) the lowest structure was a rebuilt one, and not the measured overlayer. It overbound H, O, Cl and I on metals by a mean 12% of the bond to the free atom (0.41 eV in 14 cases, against a mark of 8%), and by 28% in the four with a halogen. On those 14, rev-vdW-DF2 erred by 12% and RPBE by 5%. They take the lowest calculated coverage, which can be below the measured one. In r²SCAN+rVV10, eight changes of a work function, ionisation energy or electron affinity were off by a mean 38% (0.51 eV, against a mark of 25%), and 11 of 12 measured signs were right. The largest error was 87% (2.6 eV), for O on diamond, where the search found a rebuilt layer that the real surface needn't have. No binding energy was checked on a semiconductor. Against nine measured enthalpies of reactions among main-group gases, the bare electronic energies were off by a mean 2% (0.16 eV) in r²SCAN+rVV10, 8% in RPBE, 5% in rev-vdW-DF2 and 2% in HSE06. Against four of tungsten's fluorides, which also lack spin–orbit coupling, r²SCAN+rVV10 overbound by a mean 7% (0.9 eV). Removal energies haven't been checked against measurements, and aren't etch rates. They can jump by several eV between coverages, with how well the hole heals. Of about 1,600 whose remaining atoms another calculation also reached, a fifth were over 10% lower with the rest in its lowest known form. RPBE's removal energies can be far below the others'. In one test each on Si, TiN and HfO₂, relaxing the slabs in RPBE at its own volume raised them by 1, 5 and 19% (up to 0.65 eV), which closed under a fifth of that difference. A second search, twice as hard and from another seed, ended over 0.05 eV a cell above or below the first in 3 of 78 plain overlayers, and in 33 of 76 rebuilt layers. Those 33 differed by a median 3% of the mean reaction energy (0.04 eV), and four by over 10%. On the same structures and one k-point, VASP differed from our DFT code by a mean 0.7% in both 173 reaction energies (0.01 eV) and 100 removal energies (0.03 eV).", "lowest_structure_in_r²SCAN+rVV10": "The added atoms lie on the surface, and break none of its back bonds.", "reaction_energies_eV (negative is downhill)": [{"reaction": "H(surface) + HBr(g) → Br(surface) + H₂(g)", "mean_from_the_starting_surface": {"r²SCAN+rVV10": -0.9, "RPBE": -0.61, "rev-vdW-DF2": -0.92, "HSE06": -0.66}, "methods_on_its_sign": "they agree", "mean_from_1_to_3_in_the_cell": {"r²SCAN+rVV10": -0.9, "RPBE": -0.6, "rev-vdW-DF2": -0.91, "HSE06": -0.65}}, {"reaction": "H(surface) + 1/2 Br₂(g) → Br(surface) + 1/2 H₂(g)", "mean_from_the_starting_surface": {"r²SCAN+rVV10": -1.43, "RPBE": -1.09, "rev-vdW-DF2": -1.36, "HSE06": -1.2}, "methods_on_its_sign": "they agree"}], "taking_off_an_atom": {"about": "The energy to take one atom of the surface into the gas, alone or with ligands from within 5 Å. PET-MAD-S ranked up to 12 unlike atoms that have enough within that reach, mostly with only their own and the nearest others, and DFT relaxed what the easiest of those left behind. That had no further search, so each value is an upper bound on its reaction's energy in this cell. A lone atom was taken from a modified site. Bonds and moves are net changes, since a like atom can drop into the hole. Only these products were tried.", "from_this_surface": [{"leaves_as": "GeBr(g)", "its_unpaired_electrons_in_r²SCAN+rVV10": 1, "energy_eV": {"r²SCAN+rVV10": 4.56, "RPBE": 3.09, "rev-vdW-DF2": 3.9, "HSE06": 4.12}, "methods_on_the_sign": "they agree", "bonds_cut": {"Ge–Ge": 3, "Ge–H": 1, "Ge–Br": 1}, "net_bonds_gained_by_the_rest": {"Ge–Ge": 1, "Ge–H": 1}, "its_ligands": "It had none of its 1 ligand, and took 1 from other atoms.", "atoms_tried": 9, "largest_move_of_the_rest_Å": 2.06}, {"leaves_as": "GeBr₂(g)", "its_unpaired_electrons_in_r²SCAN+rVV10": 0, "energy_eV": {"r²SCAN+rVV10": 4.21, "RPBE": 2.28, "rev-vdW-DF2": 3.23, "HSE06": 3.65}, "methods_on_the_sign": "they agree", "bonds_cut": {"Ge–Ge": 3, "Ge–H": 1, "Ge–Br": 2}, "net_bonds_gained_by_the_rest": {"Ge–Ge": 1, "Ge–H": 1}, "its_ligands": "It had none of its 2 ligands, and took 2 from other atoms.", "atoms_tried": 5, "largest_move_of_the_rest_Å": 2.08, "doubts": ["Some of these results are doubtful; see the notes after them."], "notes_on_the_results": {"doubts": ["It has little or no gap in r²SCAN+rVV10, and the mesh was chosen for a slab with one."]}}], "from_the_starting_surface": [{"leaves_as": "GeH(g)", "its_unpaired_electrons_in_r²SCAN+rVV10": 1, "energy_eV": {"r²SCAN+rVV10": 5.27, "RPBE": 4.0, "rev-vdW-DF2": 4.51, "HSE06": 5.09}, "methods_on_the_sign": "they agree", "bonds_cut": {"Ge–Ge": 3}, "net_bonds_gained_by_the_rest": {"Ge–Ge": 2}, "its_ligands": "It had 1 of its 1 ligand already.", "atoms_tried": 2, "largest_move_of_the_rest_Å": 1.29, "doubts": ["Some of these results are doubtful; see the notes after them."], "notes_on_the_results": {"doubts": ["It has little or no gap in r²SCAN+rVV10, and the mesh was chosen for a slab with one."]}}]}, "the_modified_layer": {"about": "All in r²SCAN+rVV10, as means over each group. For the surface's own atoms, two numbers are the values before and after the modification. Bonds are judged by distance. A back bond joins two of the starting surface's atoms, other than H and terminal groups, and counts as broken once it's 25% longer or another atom has gone into it. ICOHP (more negative for a stronger covalent bond, and not a bond energy) and the bond order ICOBI come from our DFT code's own, still provisional projection, and compare only between bonds of the same elements. Bader's charges are left out where their basins are in doubt. Löwdin's depend on the projection, and show only trends.", "added_atoms": [{"atoms": "3 Br, bonded to 1 Ge", "height_over_those_Å": 1.98, "Bader_charge_e": -0.48, "Löwdin_charge_e": -0.22, "Br–Ge": {"length_Å": 2.356, "ICOHP_eV": -5.27, "ICOBI": 0.85}}], "lowest_and_highest_added_atom_over_the_starting_top_Å": [0.66, 0.68], "mean_distance_to_the_nearest_like_added_atom_Å": {"Br": 5.86}, "the_surface's_atoms": [{"atoms": "3 Ge, bonded to 1 Br of the added atoms", "rise_Å": -0.05, "Bader_charge_e": [0.31, 0.36], "change_of_Löwdin_charge_e": 0.15, "back_bonds_an_atom": {"before": 3.0, "kept": 3.0}, "kept_back_bonds": {"to": "Ge", "length_Å": [2.433, 2.436], "ICOHP_eV": [-5.32, -5.31], "ICOBI": [0.921, 0.89]}}], "broken_back_bonds_in_the_cell": 0}, "levels_eV": {"about": "The edges are the highest filled and lowest empty levels on the mesh, from the vacuum over the top face. The whole slab's are often states of its untreated back, so the upper half's take only levels with a third or more of their weight above about the starting slab's middle, and can jump by 1 eV or more as a level crosses that share. They are a thin slab's, which may be surface states, and aren't the bulk's ionisation energy or electron affinity.", "edges": {"r²SCAN+rVV10": {"before": {"whole_slab": [-4.43, -3.41], "upper_half": [-4.43, -3.41]}, "after": {"whole_slab": [-5.08, -4.04], "upper_half": [-5.08, -4.04]}}, "HSE06": {"before": {"whole_slab": [-4.59, -3.19], "upper_half": [-4.59, -3.19]}, "after": {"whole_slab": [-5.26, -3.84], "upper_half": [-5.26, -3.84]}}}, "rise_of_the_vacuum_level_over_the_held_atoms'_potential": {"r²SCAN+rVV10": 0.65, "RPBE": 0.61, "rev-vdW-DF2": 0.62, "HSE06": 0.67}}, "other_structures": {"others_that_r²SCAN+rVV10_relaxed_to_within_0.01_to_0.2_eV_a_cell": 4, "some_with_other_sites_or_bonds (which needn't be the next lowest)": [{"r²SCAN+rVV10_energy_above_this_one_eV_a_cell": 0.98, "added_atoms": "3 Br bonded to 1 Ge. Broken bonds of the surface's own: 1. New ones: 1."}]}, "structure": {"about": "Relaxed in r²SCAN+rVV10, in Cartesian Å, and without its 48 deepest atoms.", "cell": [[12.0, 0.0, 0.0], [0.0, 11.313, 0.0], [0.0, 0.0, 30.0]], "added": ["Br 4.00 9.67 13.13", "Br 10.00 5.91 13.11", "Br 4.00 4.02 13.11"], "others": ["H 1.93 6.21 12.48", "H 6.07 6.21 12.48", "H 7.95 3.70 12.46", "H 0.05 3.70 12.46", "H 1.96 0.52 12.45", "H 6.04 0.52 12.45", "H 10.00 0.53 12.45", "H 11.99 9.40 12.44", "H 8.01 9.40 12.44", "Ge 1.96 7.07 11.21", "Ge 6.04 7.07 11.21", "Ge 10.00 1.45 11.21", "Ge 7.99 2.82 11.20", "Ge 0.01 2.82 11.20", "Ge 1.96 1.40 11.19", "Ge 6.04 1.40 11.19", "Ge 0.02 8.52 11.18", "Ge 7.98 8.52 11.18", "Ge 4.00 8.39 11.15", "Ge 4.00 2.72 11.14", "Ge 10.00 7.17 11.13", "Ge 1.99 5.65 9.23", "Ge 6.01 5.65 9.23", "Ge 8.00 4.23 9.23", "Ge 12.00 4.23 9.23", "Ge 4.00 4.25 9.23", "Ge 10.00 0.03 9.22", "Ge 4.00 9.89 9.22", "Ge 10.00 5.65 9.21", "Ge 2.00 11.31 9.21", "Ge 6.00 11.31 9.21", "Ge 11.99 9.92 9.19", "Ge 8.01 9.92 9.19"]}, "run_times": ["r²SCAN+rVV10 relaxation of the starting surface in our DFT code, with other functionals' single points (84 atoms): 1,181 s on 16 vCPUs (AMD EPYC).", "r²SCAN+rVV10 relaxations of a gas in our DFT code, with other functionals' single points, 6 runs (2 to 3 atoms): 29 to 864 s each on 8 vCPUs (AMD EPYC, Intel Xeon).", "relaxations with the treatment undone, on the learned potential PET-MAD-S (1.6): 65 s on 16 vCPUs (AMD EPYC 9755).", "r²SCAN+rVV10 relaxations of the surfaces that products leave behind, in our DFT code, with other functionals' single points, 3 runs (81 to 82 atoms): 1,580 to 13,849 s each on 16 vCPUs (AMD EPYC, Intel Xeon).", "HSE06 single points in our DFT code, from r²SCAN+rVV10's states, 3 runs (82 to 84 atoms): 75 to 142 s each on one H100.", "a look for atoms to remove, on the learned potential PET-MAD-S (1.6): 17 s on 16 vCPUs (Intel Xeon).", "basin hopping on the learned potentials PET-MAD-XS and PET-MAD-S (1.6), 2 runs (84 atoms): 595 to 600 s each on 16 vCPUs (Intel Xeon).", "r²SCAN+rVV10 relaxations of a coverage's candidates in our DFT code, with other functionals' single points (84 atoms): 2,227 s on 16 vCPUs (AMD EPYC).", "relaxations with a learned potential, and not DFT, 4 runs (84 atoms): 1 s each on one shared H100."]}